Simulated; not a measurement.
{"formula": "LaCuSnS3", "space_group": "Cmcm", "property": "band gap", "method": {"name": "HSE06, without phonons or spin–orbit coupling, but for the values that name the coupling", "program": "dft", "known_error": "In our tests on 80 compounds of Cu or Ag, HSE06 missed the measured gap by 0.35 eV on average, and was usually too narrow."}, "notes": ["HSE06's band edges were sought on its k-mesh, at points where the ground state's bands lie at or near their edges, and where its own levels pointed to a narrower gap. So a place that symmetry doesn't fix is usually taken from those bands, and is only rough.", "The change that spin–orbit coupling makes to the gap is from HSE06 made self-consistent with it.", "Coordinates of k are in the reciprocal axes of the conventional cell."], "structure": {"cell": {"a": 3.992, "b": 12.799, "c": 10.909}, "sites": [["La", "4a", 0, 0, 0], ["Cu", "4c", 0, 0.4721, 0.25], ["Sn", "4c", 0, 0.7604, 0.25], ["S", "4c", 0, 0.0769, 0.25], ["S", "8f", 0, 0.3564, 0.0862]], "relaxed_in": "r²SCAN", "starting_structure": "a calculated one from the Open Quantum Materials Database"}, "values": {"band_gap_eV": 1.96, "gap_type": "indirect", "valence_top_at": "Γ", "conduction_bottom_at": "zone-boundary point k = (0, 1, 0)", "least_direct_gap_eV": 2.17, "least_direct_gap_at": "near k = (0, 0.67, 0)", "band_gap_with_spin_orbit_eV": 1.95, "least_direct_gap_with_spin_orbit_eV": 2.15}, "ground_state": {"method": "r²SCAN", "program": "dft", "energy_above_hull_meV_per_atom": 112, "band_gap_eV": 1.47, "band_gap_with_spin_orbit_eV": 1.46, "magnetic_order": "none"}, "run_times": {"this_property": ["HSE06 single point with band energies, 2 runs (12 atoms): 17 s (12 k-points, bands at 2 k-points) and 36 s (81 k-points, bands at 8 k-points) on 16 vCPUs (Intel Xeon).", "HSE06+SOC single point with band energies (12 atoms, 12 k-points, bands at 2 k-points): 1.7 min on 16 vCPUs (Intel Xeon).", "Together these used 41 vCPU-minutes."]}}